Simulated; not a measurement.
{"formula": "Mg3TiPd12", "space_group": "P4/mmm", "property": "relaxed structure and formation energy", "method": {"name": "r²SCAN", "program": "dft", "known_error": "On alloys and other crystals with few anions or none in our tests, it missed measured formation enthalpies by 0.05 eV per atom and volumes by 1.5% on average. Its competing phases and elements may have used any of our builds. Put on one zero, their energies agreed within 0.13 meV per atom in nine of ten, but about one magnetic run in fifty ended in another state."}, "notes": ["A learned potential took the relaxation's first steps, and DFT finished it. No distortion of lower symmetry was looked for, except any that an order of spins or orbitals brings, so the crystal may be unstable against one.", "The hull is built from a list of measured and predicted phases of these elements, in the same method. Most of those were relaxed by a learned potential and then loosely by DFT, which in a few left the potential's cell as it was.", "In our tests the cohesive energies of 22 transition metals missed by 0.4 eV per atom on average, and a compound carries its elements' errors in proportion.", "The states at the Fermi level are averaged over about 0.1 eV.", "A label such as Mg1 counts that element's sites, in the structure's order.", "The formation energy is relative to hcp Mg, ω-Ti (lower in r²SCAN than its usual form) and fcc Pd (ferromagnetic in r²SCAN, unlike the real metal; the moments lower that metal by about 10 meV per Pd atom).", "Our list of phases has no other structure of this formula, so none was compared."], "structure": {"cell": {"a": 3.919, "c": 15.714}, "sites": [["Mg", "1a", 0, 0, 0], ["Mg", "2g", 0, 0, 0.2507], ["Ti", "1b", 0, 0, 0.5], ["Pd", "1c", 0.5, 0.5, 0], ["Pd", "1d", 0.5, 0.5, 0.5], ["Pd", "2h", 0.5, 0.5, 0.2525], ["Pd", "4i", 0, 0.5, 0.1258], ["Pd", "4i", 0, 0.5, 0.3796]], "relaxed_in": "r²SCAN", "before_relaxation": {"source": "a calculated one from the Alexandria database", "space_group": "P4/mmm", "cell": {"a": 3.961, "c": 15.825}, "sites": [["Mg", "1a", 0, 0, 0], ["Mg", "2g", 0, 0, 0.2503], ["Ti", "1b", 0, 0, 0.5], ["Pd", "1c", 0.5, 0.5, 0], ["Pd", "1d", 0.5, 0.5, 0.5], ["Pd", "2h", 0.5, 0.5, 0.2524], ["Pd", "4i", 0, 0.5, 0.1255], ["Pd", "4i", 0, 0.5, 0.3794]]}}, "values": {"formation_energy_eV_per_atom": -0.518, "energy_above_hull_meV_per_atom": 10, "cohesive_energy_eV_per_atom": 4.21, "band_gap_eV": 0.0, "states_at_fermi_level_per_eV_per_atom": 0.91, "unenhanced_sommerfeld_coefficient_mJ_per_K2_per_mol_of_atoms": 2.15, "density_g_per_cm3": 9.61, "volume_Å3_per_atom": 15.09, "magnetic_order": "none", "dimensions_of_bonding": 3, "is_polar": false, "nearest_neighbours_Å": {"Pd–Pd": 2.72, "Ti–Pd": 2.72, "Mg–Pd": 2.77}, "neighbours": {"Mg1 and Mg2": "12 Pd at 2.77 to 2.82 Å [cuboctahedron]", "Ti": "12 Pd (8 at 2.72 and 4 at 2.77 Å) [cuboctahedron]", "Pd1, Pd3 and Pd4": "4 Mg at 2.77 to 2.78 Å and 8 Pd at 2.77 to 2.80 Å [cuboctahedron]", "Pd2": "8 Pd at 2.72 Å and 4 Ti at 2.77 Å [cuboctahedron]", "Pd5": "2 Ti at 2.72 Å, 8 Pd (2 at 2.72, 4 at 2.77 and 2 at 2.80 Å) and 2 Mg at 2.82 Å [cuboctahedron]"}, "shortest_distances_of_other_pairs_Å": {"Mg–Ti": 3.92, "Mg–Mg": 3.92, "Ti–Ti": 3.92}, "lowest_mixture_of_other_formulas": [{"formula": "MgPd3", "space_group": "I4/mmm", "share_of_atoms": 0.5, "formation_energy_eV_per_atom": -0.471, "structure_is_from": "the Materials Project"}, {"formula": "MgTiPd6", "space_group": "P4/mmm", "share_of_atoms": 0.5, "formation_energy_eV_per_atom": -0.585, "structure_is_from": "Alexandria"}], "energy_above_that_mixture_meV_per_atom": 10}, "notes_on_the_results": {"notes": ["The relaxed crystal is itself among the listed phases, one from Alexandria.", "No lower state came from starting with parallel or opposed spins."]}, "run_times": {"relaxation_and_ground_state": ["The learned potential PET-MAD, first guess at the structure, which DFT may not use (16 atoms): 13 s on 4 vCPUs (Intel Xeon).", "r²SCAN single point, 3 runs (16 atoms): from 11 s (196 k-points, light settings) to 14 s (32 k-points, spin-polarised) on 4 vCPUs (AMD EPYC), summing to 38 s.", "r²SCAN single point, 19 runs: from 9 s (16 atoms, 243 k-points, spin-polarised, light settings) to 41 s (32 atoms, 98 k-points, spin-polarised, light settings) on 16 vCPUs, summing to 5.1 min.", "r²SCAN relaxation (16 atoms, 196 k-points, 4 steps): 14 s on 16 vCPUs (AMD EPYC).", "r²SCAN single point with band energies (16 atoms, 196 k-points, bands at 111 k-points): 20 s on 16 vCPUs (AMD EPYC).", "Together these used 94 vCPU-minutes."]}}